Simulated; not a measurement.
{"formula": "IrPdPt", "space_group": "P3m1", "property": "orbital make-up of the electronic states", "method": {"name": "r²SCAN, with Löwdin's projections of the states", "program": "our DFT code", "known_error": "In our tests on 61 crystals, our DFT code and VASP agreed within 0.05 eV on a centre and 1 point on a share nine times in ten, but another choice of orbitals often changes a share by 10 to 60% of itself, and typically moves a centre by 0.1 eV, or by 0.3 for an early metal's d and 0.7 for a metal's p."}, "notes": ["Our DFT code projects the states on free atoms' orbitals, made orthogonal by Löwdin's method, and our own script averages over energy, so counts and shares are approximate.", "A shell's centre is the mean energy of the middle 80% of its filled states, over all its element's atoms, and its marks are the means around their 10% and 90% points. Its count includes its share of the bonds, so a formally empty shell has one too.", "Energies are from the Fermi level, and states are counted down to −12 eV. A shell may have gaps between its marks, so its centre is a mean and needn't be a level. Weight in a distant band can pull a mark far out, and the centre too.", "Densities of states are of both spins, and are converged to about 5%, except beside narrow peaks and in dips. Those at the Fermi level are averaged over about 0.1 eV, so beside a steep edge they take in its tail.", "The rest of the states lies in shells that aren't named, such as most elements' outer s, or in no orbital, as between the atoms. Most metals' empty p shells aren't projected on, so their neighbours' counts and shares take in part of that weight.", "These states are calculated without spin–orbit coupling, which would split Ir 5d and Pt 5d."], "values": {"filled_shells": {"Ir 5d": {"electrons_per_atom": 7.8, "centre_eV": -3.44, "lower_mark_eV": -6.3, "upper_mark_eV": -0.6}, "Pd 4d": {"electrons_per_atom": 9.2, "centre_eV": -3.05, "lower_mark_eV": -5.4, "upper_mark_eV": -0.7}, "Pt 5d": {"electrons_per_atom": 8.9, "centre_eV": -3.72, "lower_mark_eV": -6.4, "upper_mark_eV": -0.9}}, "states_at_the_fermi_level_per_eV_per_atom": 1.52, "mean_states_per_eV_per_atom_in_ranges_from_the_fermi_level": {"−1.5 to 0 eV": 1.21, "−0.3 to 0 eV": 1.37, "0 to 0.3 eV": 1.36, "0 to 1.5 eV": 0.72}, "shares_at_the_fermi_level_percent": {"Ir 5d": 41, "Pt 5d": 29, "Pd 4d": 26, "the rest": 5}, "states_at_the_fermi_level_per_eV_per_atom_of_its_element": {"Ir 5d": 1.87, "Pd 4d": 1.17, "Pt 5d": 1.32}}, "structure": {"cell": {"a": 2.755, "c": 6.727}, "sites": [["Ir", "1a", 0, 0, 0], ["Pd", "1b", "1/3", "2/3", 0.3271], ["Pt", "1c", "2/3", "1/3", 0.6683]], "relaxed_in": "r²SCAN", "starting_structure": "a calculated one from the Alexandria database"}, "ground_state": {"method": "r²SCAN", "program": "our DFT code", "energy_above_hull_meV_per_atom": 94, "magnetic_order": "none"}, "notes_on_the_results": {"notes": ["Within 1.5 eV of the Fermi level the density of states, per eV and atom and averaged over about 0.1 eV, is highest (1.53) at +0.05 eV. Within 1.5 eV of the Fermi level it is lowest (0.27) at the upper end of that range."]}, "run_times": {"this_property": ["Our DFT code, r²SCAN single point with density of states (3 atoms, 1,350 k-points, 7,290-point k-mesh for the density of states): 52 s on 4 vCPUs (Intel Xeon)."]}}